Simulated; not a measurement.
{"formula": "Cs2KInBi2", "space_group": "Ibam", "property": "refractive index and optical absorption", "method": {"name": "r²SCAN with spin–orbit coupling, by independent particles, with the shift that would give HSE06's gap without the coupling, and without excitons, local fields or phonons", "program": "dft", "known_error": "In our tests it missed 15 measured gaps of compounds of Tl, Pb or Bi by 0.4 eV on average, mostly too low, and eight refractive indices were 4% too high."}, "notes": ["Each transition is smeared by 0.1 eV, which limits how well an onset is placed.", "The remaining notes are on the crystal's structure and ground state.", "The ground state's two gaps alone don't show whether spin–orbit coupling has inverted the bands.", "Without spin–orbit coupling, the gap in r²SCAN+rVV10 of a compound of Pb, Bi or Po can be far wider than the real one, as it is in PbTe and Bi₂Te₃.", "With spin–orbit coupling a gap in r²SCAN+rVV10 is usually too narrow, unless the bands are inverted, so it needn't be nearer the real one than the gap without."], "caution": "Some of these results are doubtful; see the notes after them.", "values": {"refractive_index_at_long_wavelengths": 3.22, "electronic_permittivity": 10.4, "refractive_index_at_589_nm": 2.97, "refractive_index_at_589_nm_by_polarisation": {"along a": 2.81, "along b": 2.99, "along c": 3.13}, "birefringence_at_long_wavelengths": 0.381, "birefringence_at_589_nm": 0.314, "abbe_number": null, "onset_of_direct_absorption_at_1_per_μm_eV": 0.6, "onset_above_band_gap_eV": 0.2, "onset_of_direct_absorption_at_10_per_μm_eV": 1.33, "direct_absorption_at_589_nm_per_μm": 23, "efficiency_of_an_ideal_solar_cell_0.5_μm_thick_by_direct_absorption_percent": 9.4}, "structure": {"cell": {"a": 8.065, "b": 17.031, "c": 7.708}, "sites": [["Cs", "8j", 0.2529, 0.3309, 0], ["K", "4a", 0, 0, 0.25], ["In", "4b", 0.5, 0, 0.25], ["Bi", "8j", 0.1985, 0.5979, 0]], "relaxed_in": "r²SCAN+rVV10", "starting_structure": "a calculated one from the Alexandria database"}, "ground_state": {"method": "r²SCAN+rVV10", "program": "dft", "energy_above_hull_meV_per_atom": 0, "magnetic_order": "none"}, "notes_on_the_results": {"notes": ["Every transition is moved up by 0.11 eV, which without the coupling would make the least direct gap 0.90 eV, as in HSE06. The coupling narrows r²SCAN's least direct gap by 0.43 eV, to 0.36 eV, which the shift makes 0.47 eV. It narrows r²SCAN's band gap by 0.43 eV, and the same change turns the 0.83 eV in HSE06 into 0.41 eV.", "Some polarisation reaches 1 per μm at 0.48 eV, and at 0.72 eV all of them do, a spread of 0.24 eV. By axis, it is first reached at 0.48 eV along a, 0.72 eV along b and 0.63 eV along c.", "Up to 7 eV, the mean ε₂, smoothed by 0.1 eV, has peaks of 7.5 at 1.8 eV, 13 at 2.9 eV and 8.7 at 3.8 eV.", "Light of 589 nm lies above the direct gap, so the index there is the real part of a complex one, which we haven't tested and which can change fast with the wavelength. The mean index rises by 0.3270 from 656 to 486 nm, for an Abbe number of 6.0, which doesn't count, since the crystal absorbs at or near those wavelengths.", "Sunlight (AM1.5G) offers 66.9 mA/cm² above the band gap of 0.41 eV, of which a film 500 nm thick on a mirror, with no reflection at its front, absorbs 63.3 by direct transitions. With only the radiative loss of a perfect absorber with that gap, a film's efficiency would be 9.4%.", "Without the coupling, by the same functional and shift, absorption would reach 1 per μm at 1.01 eV, which is 0.18 eV above its band gap of 0.83 eV; the spread between polarisations would be 0.19 eV; at 589 nm the absorption would be 23 per μm and the index 3.37; a film's efficiency would be 24.3%.", "HSE06's own gap with the coupling is 0.29 eV, where this spectrum takes 0.41."]}, "run_times": {"this_property": ["r²SCAN single point, 2 runs (12 atoms): 15 s (16 k-points) and 33 s (75 k-points) on 4 vCPUs (Intel Xeon).", "r²SCAN single point with band energies (12 atoms, 48 k-points, bands at 63 k-points): 14 s on 16 vCPUs (AMD EPYC).", "r²SCAN single point with band energies (12 atoms, 48 k-points, bands at 11 k-points): 38 s on 4 vCPUs (Intel Xeon).", "HSE06 single point with band energies (12 atoms, 32 k-points, bands at 6 k-points): 55 s on 32 vCPUs (Intel Xeon).", "r²SCAN+SOC single point with band energies (12 atoms, 32 k-points, with a search for the band edges over many further k-points): 30 s on 16 vCPUs (AMD EPYC).", "r²SCAN+SOC ground state and band symmetries (12 atoms, 4×4×4 k-mesh): 1.7 min on 16 vCPUs (AMD EPYC).", "r²SCAN+SOC single point with independent-particle optics (12 atoms, 135 k-points, 1,080-point k-mesh for the optics, 314 bands): 28 min on 16 vCPUs (Intel Xeon).", "r²SCAN single point with independent-particle optics (12 atoms, 135 k-points, 1,080-point k-mesh for the optics, 157 bands): 87 s on 16 vCPUs (AMD EPYC).", "r²SCAN single point with independent-particle optics (12 atoms, 64 k-points, 157 bands, k·p interpolation between the k-points): 3.0 min on 4 vCPUs (Intel Xeon).", "Together these used 9.2 vCPU-hours."]}}